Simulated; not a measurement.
{"formula": "Ca3Zn8", "space_group": "Immm", "property": "plasma frequency and Fermi velocity", "method": {"name": "r²SCAN", "program": "The DFT code and BoltzTraP2 26.3.1", "known_error": "In our tests on 28 metals, its plasma frequencies missed the measured ones by 13% in the median and were mostly too high, most of all in the magnets Fe and FeSn, at 1.7 and 2.6 times the measured."}, "notes": ["BoltzTraP2 interpolated the bands from 1149 irreducible k-points. The sums over the Fermi surface are at 300 K, without spin–orbit coupling. The plasma frequency is Drude's, unscreened. All electrons are taken to have one mean free path λ, which isn't calculated. Correlations that make electrons heavier are left out."], "values": {"plasma_frequency_eV": 5.84, "rms_fermi_velocity_1e5_m_per_s": 7.23, "resistivity_times_mean_free_path_1e-16_ohm_m2": 11.0, "lowest_plasma_frequency_eV": 4.97, "highest_plasma_frequency_eV": 6.31, "resistivity_times_mean_free_path_along_best_axis_1e-16_ohm_m2": 9.17, "resistivity_times_mean_free_path_along_worst_axis_1e-16_ohm_m2": 16.2}, "structure": {"cell": {"a": 3.945, "b": 4.295, "c": 26.316}, "sites": [["Ca", "2a", 0, 0, 0], ["Ca", "4j", 0.5, 0, 0.3515], ["Zn", "4i", 0, 0, 0.2528], ["Zn", "4i", 0, 0, 0.4515], ["Zn", "4j", 0.5, 0, 0.0974], ["Zn", "4j", 0.5, 0, 0.1927]], "relaxed_in": "r²SCAN", "starting_structure": "a calculated one from the Alexandria database"}, "ground_state": {"method": "r²SCAN", "program": "dft", "energy_above_hull_meV_per_atom": 30, "magnetic_order": "none"}, "notes_on_the_results": {"notes": ["The plasma frequency is 6.31 eV along a, 6.15 along b and 4.97 along c, with a root mean square of 5.84. On their own k-mesh, these sums have 0.51 states per eV and atom at the Fermi level.", "The resistivity times λ is 9.17 × 10⁻¹⁶ Ω m² along b, 9.86 along a and 16.2 along c, with a harmonic mean of 11.0."]}, "run_times": {"this_property": ["r²SCAN single point with band energies, 8 runs (11 atoms, 200 k-points): from 11 s (bands at 82 k-points) to 35 s (bands at 575 k-points) on 16 vCPUs, summing to 2.8 min.", "BoltzTraP2, band interpolation and Boltzmann transport, 4 runs (11 atoms, 11 bands): from 9 s (82 irreducible k-points) to 14 s (1,149 irreducible k-points) on 4 vCPUs (AMD EPYC), summing to 49 s.", "Together these used 49 vCPU-minutes."]}}